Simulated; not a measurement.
{"formula": "Cu2In2Se3S", "space_group": "C2", "property": "point defect", "of": {"defect": "Mg on Cu's site"}, "method": {"name": "HSE06 supercell at one k-point, with the atoms held where r²SCAN left them after a search in PBEsol, and corrected for its size", "program": "VASP 6.6.1, with our DFT code for the band gap and the permittivities, and pydefect 0.10.1 for the correction", "known_error": "Twenty donors' levels were 0.13 eV from measured ones on average, but the eight deeper than 0.1 eV were 0.3 off and the worst 1.2."}, "notes": ["A shallow level's depth isn't the hybrid's own, since the model takes its mass and permittivity from the study in r²SCAN.", "The remaining notes are on the crystal's structure and ground state.", "r²SCAN puts Cu's and Ag's filled d levels too high, so such a compound's gap is typically 0.6 to 1.1 eV too narrow, and can close."], "caution": "Some of these results are doubtful; see the notes after them.", "structure": {"cell": {"a": 12.878, "b": 5.727, "c": 5.736, "beta": 116.42}, "sites": [["Cu", "4c", 0.118, 0, 0.8516], ["In", "4c", 0.1237, 0.4808, 0.3776], ["Se", "2a", 0, 0.7674, 0], ["Se", "4c", 0.2502, 0.2362, 0.2175], ["S", "2b", 0, 0.215, 0.5]], "relaxed_in": "r²SCAN", "starting_structure": "a calculated one, made by putting other elements into a structure from the Materials Project or the Crystallography Open Database and relaxing it with the learned potential PET-OMat"}, "values": {"host_band_gap_eV": 0.88, "stable_charges": [1, 0], "further_charges_may_be_stable": true, "transition_levels": [{"charges": "+1/0", "above_valence_band_eV": 0.88, "below_conduction_band_eV": 0.0, "kind": "shallow donor"}]}, "ground_state": {"method": "r²SCAN", "program": "our DFT code", "energy_above_hull_meV_per_atom": 2, "magnetic_order": "none"}, "notes_on_the_results": {"notes": ["Charges from +1 to −1 were calculated, in a supercell of 48 atoms whose images lie 10.7 Å apart. There, at one mean-value k-point, away from Γ, VASP relaxed ten defect structures with PBEsol, and then, with r²SCAN, the best at each charge that the defect held. A relaxation stops, often at its first step in the second functional, once it is predicted to gain under 4 meV more in the first or 8 meV in the second, and that gain is counted. One that runs out of steps may have up to 50 meV left. The size correction (after Kumagai and Oba) uses a static permittivity of 12.3 to 13.2 by axis, from our DFT code's perturbation theory with r²SCAN. That functional gives this crystal a direct gap of only 0.15 eV, so the permittivity is a rough one, from a coarse k-mesh that avoids the points of high symmetry.", "VASP then ran HSE06 on two of the defect's structures and on the perfect cell, with the atoms held. Those are the states that were stable in r²SCAN or might become so, and the hybrid hasn't tested any other charge. The valence-band top is the perfect cell's highest level, moved by r²SCAN's step from its k-point to the true top, and the gap of 0.9 eV is HSE06's by our DFT code.", "As the Fermi level rises through the gap, the defect's charge goes from +1 to 0. (+1/0) is shallow: no deeper state of its electron was found, and a hydrogen-like model with a calculated band mass of 0.084 free-electron masses binds it by under 0.01 eV. No negative state was found to be stable in the gap.", "Counting from the valence-band top, the study from r²SCAN's energies, in the same gap, has (+1/0) shallow, under 0.01 eV from the conduction-band bottom by a hydrogen-like model.", "At a charge of +1, it has 1 S at 2.43 Å and 3 Se at 2.54 Å, where Cu had 1 S at 2.27 Å and 3 Se at 2.44 Å.", "In HSE06 some of the charge is in a band at a charge of 0, so that state is left out.", "At a charge of −1 the extra electrons spread widely from each of the search's usual starting structures that settled in PBEsol, whose conduction band lies too low. So four distorted starting structures were relaxed again at a k-point where that band lies 0.49 eV higher. The lowest structure that kept those electrons localised wasn't the best at that charge back at the usual k-point. A DX centre isn't ruled out.", "These further numbers aren't settled. A state at a charge of 0 isn't counted, since some of the charge is in a band. If it is counted, then by HSE06's own states, at +1 and 0, (+1/0) lies 0.77 eV inside the conduction band. The energy of so spread an electron depends on the cell. At its one k-point, the perfect crystal's lowest empty level lies 0.99 eV above the conduction-band bottom, and the electron gains up to 0.12 eV by exchange with itself.", "With so narrow a gap in r²SCAN the bands are far from parabolic, so the band mass is rough, and so is a shallow level's depth. Only the nearest neighbours are listed, so longer bonds may be left out."]}, "run_times": {"this_property": ["Our DFT code, r²SCAN single point (8 atoms, 48 k-points): 13 s on 4 vCPUs (AMD EPYC).", "Our DFT code, HSE06 single point, 2 runs (8 atoms, 75 k-points): 71 s to 1.7 min each on 16 vCPUs (AMD EPYC).", "Our DFT code, HSE06 single point with band energies (8 atoms, 75 k-points, bands at 5 k-points): 98 s on 16 vCPUs (AMD EPYC).", "Our DFT code, r²SCAN single point with band energies (8 atoms, 5×5×5 k-mesh, bands at 4 k-points): 17 s on 4 vCPUs (AMD EPYC).", "Our DFT code, r²SCAN DFPT permittivity and Born charges with their ground state (8 atoms, 50 k-points): 2.9 min on 16 vCPUs (AMD EPYC).", "Our DFT code, r²SCAN DFPT Γ-point phonons with their ground state (8 atoms, 50 k-points): 15 min on 16 vCPUs (AMD EPYC).", "pydefect, finite-size charge corrections, 11 runs: 2 to 3 s each on 4 vCPUs, summing to 24 s.", "Its runs, timed or not, include those on the perfect crystal, and the semilocal search for the defect's structures."]}}